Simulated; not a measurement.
{"step": "CH2NH* → CH2N* + H*", "face": "Mo(321)", "about": "Part of a network of reactions for the thermal atomic layer deposition of Mo on itself. The slab was cut from the crystal at rev-vdW-DF2's lattice (a = 3.149 Å), and is 8.2 Å thick, with its lowest 45% of atoms held. It has narrow (110) terraces, between close-packed steps. In rev-vdW-DF2's tests of this slab with Cl, CO and an adatom, a finer k-mesh than the energies' moved an energy of adsorption by up to 0.02 eV (0.9%), a wider cell (where the site was the same) by 0.010 eV (0.5%), and more held layers by 0.007 eV (0.4%), where the percentages are of those energies' mean size.", "method": "Plane-wave PAW DFT in our DFT code. rev-vdW-DF2 made the structures and vibrations, from starts that learned potentials proposed, and r²SCAN+rVV10, optB88-vdW and RPBE are single points on those structures. optB88-vdW is close kin to rev-vdW-DF2, so their agreement shows little, and RPBE has no dispersion, so it binds large fragments too weakly. A star marks what is adsorbed. Each fragment is alone in its cell on a clean face, where a film that grows is crowded and rough. Energies are electronic, with no zero-point energy unless they say so. The slab is Mo66, with its lowest 30 atoms held, in a cell of 1.11 nm² by 25 Å, with a dipole correction. Its k-mesh is 2×2 shifted for structures and 3×3 for energies, which are extrapolated from a Gaussian smearing of 0.2 eV. Each energy had a search for lower electronic states. rev-vdW-DF2's also tested for a magnet, and the other methods have spin only where it found one. Wavenumbers are with the slab held still, so by the reduced mass the stretch of a bond to one of its atoms is too low, by up to about half where that atom is much the lighter. Reactants and products are each at their lowest found, and apart, from runs that aren't among those timed here. Free molecules and solids were relaxed in rev-vdW-DF2 too, in cells and meshes of their own, and each method has one cutoff for them and the slab. Atoms count as bonded within 1.22 times the sum of their covalent radii plus 0.1 Å, and hollows of different stacking aren't told apart.", "search": "The learned potential PET-MAD began 18 scans and 40 guesses with the bonds half made, and refined the lowest, which it also tried at 24 other places. Another learned potential climbed from 32 copies of the lowest tops. DFT tried 2 of the lowest paths, and a lower one may exist. Moves between sites and conformers are taken to be faster than the step. One calculator jumped between all these structures, which is the likely cause of any warning on its trajectory's energy.", "known_errors": ["Against 15 barriers of small molecules on Ru, Rh, Ir and NiAl, derived from measurements (three are those of functionals that match molecular beams, one of them RPBE), the mean absolute error was 0.41 eV (46% of the mean size) in rev-vdW-DF2, 0.50 (55%) in r²SCAN+rVV10, 0.35 (39%) in optB88-vdW and 0.16 (18%) in RPBE. On average rev-vdW-DF2 put the 7 from the gas 0.56 eV (77%) too low, the 5 splittings on the surface 0.29 eV (31%) too low and the 3 recombinations 0.28 eV (22%) too high. In rev-vdW-DF2, 29 differences between them of over 0.2 eV (0.87 on average) were 58% off, and 86% had the right sign. So rev-vdW-DF2 missed our pass mark (0.2 eV and 25%, with differences under 50% off and 85% right in sign). RPBE met it. Trends between faces are barely tested. No measured case had a halogen, a precursor or a large ligand, or was on Mo or a silicide.", "A random 162 steps were searched again on PET-MAD alone, about three times as hard and from another seed. In rev-vdW-DF2 its top was over 0.1 eV lower (about 14% of a typical barrier) in 24, and that much higher in 11. Only 10 of the lower ones were converged saddles that lead to the products, and those were at most 0.5 eV lower.", "As a test of the program alone, VASP made r²SCAN+rVV10 single points on the same structures for 1099 steps of smaller fragments without spin. Its barriers differed from our DFT code's by a mean 0.004 eV (0.6% of their mean size), and by at most 0.03."], "outcome": "The top is a saddle that was converged on DFT's forces, with a negative curvature along its mode. DFT relaxations from its two sides gave the structures before and after it. Those could stop at 0.05 eV/Å, so either may be a shelf and no true minimum.", "top_above_the_reactants_eV": {"rev-vdW-DF2": 0.89, "r²SCAN+rVV10": 0.96, "optB88-vdW": 0.96, "RPBE": 1.15, "range": "0.26 eV, 26% of their mean size (0.07 eV without RPBE)"}, "top_above_the_free_molecule_eV": {"rev-vdW-DF2": -1.79, "r²SCAN+rVV10": -2.01, "optB88-vdW": -1.62, "RPBE": -0.7, "range": "1.31 eV, 86% of their mean size (0.39 eV without RPBE)", "signs": "agree"}, "reaction_energy_eV": {"rev-vdW-DF2": -0.86, "r²SCAN+rVV10": -0.93, "optB88-vdW": -0.83, "RPBE": -0.68, "range": "0.25 eV, 30% of their mean size (0.10 eV without RPBE)", "signs": "agree"}, "rates": {"about": "By transition-state theory, at kT/h over the highest in free energy of the top and the two sides, with no tunnelling, diffusion or count of equivalent paths. Where two fragments meet, a constant is per site, and is to be multiplied by both coverages. The adsorbate's atoms vibrate harmonically on a rigid slab, with imaginary modes and those under 50 cm⁻¹ raised to that, which understates the entropy of what is loosely bound.", "°C": [200, 300, 400], "forward": {"rev-vdW-DF2_zero_point_change_to_the_top_eV": -0.17, "rev-vdW-DF2_prefactor_over_the_top_at_300_°C_per_s": "7.0e+12", "log10_rate_constant_per_s": {"rev-vdW-DF2": [5.2, 6.6, 7.6], "r²SCAN+rVV10": [4.4, 6.0, 7.0], "optB88-vdW": [4.4, 5.9, 7.0], "RPBE": [2.4, 4.3, 5.6], "range": [2.8, 2.3, 2.0], "range_without_RPBE": [0.8, 0.7, 0.6]}}, "backward": {"rev-vdW-DF2_zero_point_change_to_the_top_eV": -0.04, "rev-vdW-DF2_prefactor_over_the_top_at_300_°C_per_s": "1.0e+13", "log10_rate_constant_per_s": {"rev-vdW-DF2": [-5.2, -2.0, 0.3], "r²SCAN+rVV10": [-6.7, -3.2, -0.8], "optB88-vdW": [-5.7, -2.4, 0.0], "RPBE": [-6.1, -2.7, -0.3], "range": [1.5, 1.2, 1.1], "range_without_RPBE": [1.5, 1.2, 1.1]}}, "from_the_gas": {"about": "Of an ideal gas that is trapped at every collision, and then either leaves or takes this step, on 15 sites a nm².", "collisions_per_site_and_s_at_10_Pa": [15000.0, 14000.0, 13000.0], "log10_chance_per_collision": {"rev-vdW-DF2": [0.0, 0.0, 0.0], "r²SCAN+rVV10": [0.0, 0.0, 0.0], "optB88-vdW": [0.0, 0.0, 0.0], "RPBE": [0.0, 0.0, 0.0], "range": [0.0, 0.0, 0.0], "range_without_RPBE": [0.0, 0.0, 0.0]}}}, "in_rev-vdW-DF2": {"apart": {"CH2NH*": "C to 3 Mo; H to 1 Mo; N to 2 Mo", "CH2N*": "C to 3 Mo; N to 3 Mo", "H*": "H to 2 Mo"}, "along_the_path": {"before": {"eV_against_the_top_on_the_structures_mesh": -0.48, "parting_N4–H5_Å": 1.03, "bonded": "C to 3 Mo; H to 1 Mo; N to 3 Mo"}, "top": {"eV_against_the_top_on_the_structures_mesh": 0.0, "parting_N4–H5_Å": 1.42, "bonded": "C to 3 Mo; N to 3 Mo; H to 1 Mo"}, "after": {"eV_against_the_top_on_the_structures_mesh": -1.61, "parting_N4–H5_Å": 2.79, "bonded": "C to 3 Mo; N to 3 Mo; H to 3 Mo"}}, "at_the_top": {"bonds_to_the_slab_Å": {"C1–Mo(s)": [2.35, 2.46, 2.48], "N4–Mo(s)": [2.09, 2.16, 2.18], "H5–Mo(s)": [1.83]}, "own_bonds_Å": {"C1–H2": 1.13, "C1–H3": 1.12, "C1–N4": 1.45}, "bader_charge_e": -1.17, "bader_charges_e": {"C1": -0.08, "H2": -0.01, "H3": 0.02, "N4": -1.11, "H5": 0.0}, "work_function_eV": {"clean": 4.45, "with_it": 4.31}, "d_band_centre_of_the_bonded_atoms_when_clean_eV": -0.19, "largest_move_of_a_slab_atom_Å": 0.11, "wavenumbers_cm-1": "1227i 259 302 354 394 453 563 567 888 1102 1136 1284 1592 2626 2778", "structure_Å": "C1 0.00 0.00 0.91; H2 0.56 -0.80 1.48; H3 -0.72 0.50 1.61; N4 0.93 0.97 0.36; H5 0.49 2.17 0.97; Mo(s) -0.14 0.36 -1.41; Mo(s) -2.24 -0.44 0.01; Mo(s) -0.12 -2.30 0.00; Mo(s) 0.82 2.87 -0.68; Mo(s) 2.75 0.86 -0.66"}}, "notes": ["No barrier was sought between the gas and its adsorbed state."], "run_times": ["a search for a fragment's poses with the learned potential PET-MAD (71 atoms): 92 s on 16 vCPUs (AMD EPYC).", "a search for a step's saddles with the learned potential PET-MAD (71 atoms): 474 s on 16 vCPUs (AMD EPYC).", "rev-vdW-DF2 search for a saddle and its ends in our DFT code, with the learned potential PET-MAD choosing the steps (71 atoms): 603 s on 16 vCPUs (AMD EPYC).", "rev-vdW-DF2 relaxation of a slab in our DFT code (66 atoms): 29 s on 16 vCPUs (AMD EPYC).", "rev-vdW-DF2 single point on a slab in our DFT code, with a search for lower electronic states, 3 runs (66 to 71 atoms): 16 to 413 s each on 16 vCPUs (AMD EPYC).", "r²SCAN+rVV10 single point on a slab in our DFT code, with a search for lower electronic states, 2 runs (66 to 71 atoms): 117 to 162 s each on 16 vCPUs (AMD EPYC).", "optB88-vdW single point on a slab in our DFT code, with a search for lower electronic states, 2 runs (66 to 71 atoms): 36 to 52 s each on 16 vCPUs (AMD EPYC).", "RPBE single point on a slab in our DFT code, with a search for lower electronic states, 2 runs (66 to 71 atoms): 34 to 61 s each on 16 vCPUs (AMD EPYC, Intel Xeon).", "searches for saddles and their ends with a learned potential, and not DFT (71 atoms): 17 s on one shared H100.", "rev-vdW-DF2 force constants of an adsorbate by finite differences in our DFT code (71 atoms): 580 s on 16 vCPUs (Intel Xeon)."]}